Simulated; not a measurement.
{"formula": "Y3RhN", "space_group": "Cmcm", "property": "magnetic ground state among collinear orders", "method": {"name": "r²SCAN", "program": "dft", "known_error": "On metals with no moment on V to Ni or in an f shell in our tests, it told rightly whether a magnet has a net moment or is an antiferromagnet in 4 of 7, gave moments to 7 of 18 that have no magnetic order, and made weak magnets' moments several times too large. Its competing phases and elements may have used any of our builds. Put on one zero, their energies agreed within 0.13 meV per atom in nine of ten, but about one magnetic run in fifty ended in another state."}, "notes": ["The moments are spins alone, and a site's is that within a sphere whose radius is about 0.4 of its atom's shortest bond.", "A label such as Y1 counts that element's sites, in the structure's order."], "caution": "Some of these results are doubtful; see the notes after them.", "values": {"magnetic_order": "antiferromagnetic", "kind_of_order_is_decided_in_this_method": true, "net_moment_μB_per_formula_unit": 0.0, "site_moments_μB": {"Y1": [0.04, -0.04], "Y2": [0.06, -0.06], "Rh": [0.14, -0.14], "N": [0.01, -0.01]}, "list_of_orders": [{"order": "the ground state's order (spins opposed in all of the Rh–Rh pairs at 4.93 Å)", "energy_meV_per_magnetic_atom": -18.0}, {"order": "spins opposed in all of the Rh–Y1 pairs at 2.83 Å, all of the Y1–Y1 pairs at 4.85 Å and all of the Rh–Rh pairs at 4.93 Å", "energy_meV_per_magnetic_atom": -9.7}, {"order": "parallel spins", "energy_meV_per_magnetic_atom": 0}]}, "structure": {"cell": {"a": 3.604, "b": 12.341, "c": 9.165}, "sites": [["Y", "4c", 0, 0.0648, 0.25], ["Y", "8f", 0, 0.3701, 0.0601], ["Rh", "4c", 0, 0.7405, 0.25], ["N", "4a", 0, 0, 0]], "relaxed_in": "r²SCAN", "starting_structure": "a calculated one from the Alexandria database"}, "ground_state": {"method": "r²SCAN", "program": "dft", "energy_above_hull_meV_per_atom": 109}, "notes_on_the_results": {"notes": ["By their coarse meshes of k-points, the list's energies can be several meV off.", "Spins are parallel out to 3.60 Å, and opposed in all of the Rh–Rh pairs at 4.93 Å and in all at 6.43 Å. Each spin is spread over several atoms or lies between them. The spin density's absolute value adds up to 1.46 μB per formula unit, and the moments within atomic spheres, without their signs, to 0.32. The state that counts as parallel spins has a net moment of 0.29 μB per formula unit, though part of that state's own spin density is opposed, so that its absolute value adds up to 0.98. DFT often gives a metal weak moments that the real one lacks, so this one's may not be real.", "This is the lowest state found from 17 collinear starts. The list's distances and energies, per Rh, are from rougher runs with fewer k-points, on the structure relaxed from parallel spins. With the two compared states relaxed and with the full k-points, this state lies 23 meV per Rh below parallel spins. Most of the moment lies outside the spheres of the atoms that count as magnetic, so these energies aren't couplings between those atoms' spins. The list leaves out the starts that lost their opposed spins, or that were compared only on other k-points, and some higher states."]}}